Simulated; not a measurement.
{"formula": "Ca3Cu2Ag4", "space_group": "C2/m", "property": "optical response and colour of a metal", "method": {"name": "r²SCAN", "program": "dft", "known_error": "In our tests on 21 metals, its reflectance near 633 nm missed the measured one by 4 percentage points in the median, but by 19 to 28 in copper, TiN and AuAl₂, and in an earlier test by 38 in VN."}, "notes": ["The spectrum is that of independent particles, without local fields or spin–orbit coupling. The free electrons' damping isn't calculated, but taken as 0.1 eV. The transitions between bands are smeared by 0.1 eV, and their lifetimes, which would smooth peaks and dips, are left out.", "A reflectance is a flat surface's at normal incidence, and the colour is that of its mirror reflection in daylight. They and ε are means over polarisations. The film is free-standing and has that mean ε, and the sunlight is AM1.5G. The sphere is far smaller than the wavelength, and a value for a range is a mean over photon energy.", "r²SCAN puts the filled d bands of Cu and Ag too high, so any transitions from them begin too low, in a true metal by some tenths of an eV.", "The lowest plasmon is taken as the first energy at which ε₁ rises through zero with an ε₂ under 2, or under 5 if that zero is sharp. The strongest peak of energy loss can lie far higher. Over 8 eV ε₁ often grazes zero, so the plasmon can be many eV wide, and another zero could have counted. Its energy hasn't been tested against measurement."], "values": {"unscreened_plasma_energy_of_free_electrons_eV": 5.01, "least_unscreened_plasma_energy_over_polarisations_eV": 3.83, "polarisation_of_plasmon_and_onset": "in the direction in which the crystal conducts best", "lowest_plasmon_eV": 8.44, "interband_onset_eV": null, "reflectance_percent": {"450 nm": 63, "550 nm": 72, "633 nm": 70, "650 nm": 69}, "permittivity_at_633_nm": {"ε1": -10, "ε2": 14}, "interband_ε2": {"0.5 eV": 55, "0.75 eV": 30, "1 eV": 16, "1.25 eV": 20, "1.5 eV": 18, "2 eV": 14, "3 eV": 4.8, "5 eV": 2.9}, "plasmonic_quality_−ε1/ε2_at_633_nm": 0.73, "colour_CIELAB": {"L*": 88, "a*": -4, "b*": 7, "C*": 8}, "sunlight_absorbed_by_an_opaque_piece_percent": 31, "daylight_through_a_10_nm_film_percent": 34, "width_of_hyperbolic_range_eV": 0.0, "absorption_of_a_small_sphere_in_water_um2_per_um3": {"400 to 700 nm": 30, "700 to 1350 nm": 6.1}, "mean_interband_ε2_from_800_to_2500_nm": 25}, "structure": {"cell": {"a": 10.652, "b": 4.488, "c": 8.86, "beta": 113.06}, "sites": [["Ca", "2a", 0, 0, 0], ["Ca", "4i", 0.317, 0, 0.3591], ["Cu", "4i", 0.4176, 0, 0.7422], ["Ag", "4i", 0.0198, 0, 0.3548], ["Ag", "4i", 0.2716, 0, 0.9199]], "relaxed_in": "r²SCAN", "starting_structure": "a calculated one from the Alexandria database"}, "ground_state": {"method": "r²SCAN", "program": "dft", "energy_above_hull_meV_per_atom": 67, "magnetic_order": "none"}, "notes_on_the_results": {"notes": ["The free electrons' plasma energy is 5.01 eV (5.5 along b, 5.5 at 32° from c and 3.8 at 55° from a). The plasmon is given for light polarised in the direction in which the crystal conducts best. With the transitions between bands, the lowest plasmon lies at 8.44 eV, where that polarisation's ε₁ rises through zero and ε₂, with the free electrons' part, is 1.2.", "For light polarised in the direction in which the crystal conducts best, the ε₂ of the transitions between bands is already over 1 at 0.3 eV, the lowest energy that is looked at, so no onset is given. A clear window, in which it stays under 1 just above the plasmon, is looked for only where the plasmon lies under 5 eV.", "At 633 nm, by axis, ε is −17 + 10i at 22° from c, −16 + 12i along b and 1.9 + 21i at 45° from a. Depending on the polarisation, the reflectance runs from 53 to 80%, a contrast of 27 points.", "Between 0.5 and 5 eV, a small sphere of it in water absorbs with its most prominent peak at 3.96 eV, where its cross-section for each volume is 109 μm² per μm³ and ε is −2.4 + 3.3i for the polarisation that absorbs most. The sphere's plasmon needs ε₁ near −3.5 and a small ε₂.", "From 4.98 eV to 6.40 eV, ε₁ is negative for one polarisation and positive for another, and that is the widest of several such stretches. But to count as hyperbolic it has to be larger in size than ε₂ in both, and no such range is 0.05 eV wide. Within that stretch it comes nearest at 5.72 eV, where ε is −0.73 + 3.0i along b and 0.26 + 3.0i perpendicular to the bc plane."]}, "run_times": {"this_property": ["r²SCAN single point with independent-particle optics (9 atoms, 288 k-points, 145 bands, k·p interpolation between the k-points): 2.6 min on 4 vCPUs (AMD EPYC)."]}}